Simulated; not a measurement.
{"formula": "MoNi6Zn", "space_group": "Pmm2", "property": "orbital make-up of the electronic states", "method": {"name": "r²SCAN, with Löwdin's projections of the states", "program": "our DFT code", "known_error": "In our tests on 61 crystals, our DFT code and VASP agreed within 0.05 eV on a centre and 1 point on a share nine times in ten, but another choice of orbitals often changes a share by 10 to 60% of itself, and typically moves a centre by 0.1 eV, or by 0.3 for an early metal's d and 0.7 for a metal's p."}, "notes": ["Our DFT code projects the states on free atoms' orbitals, made orthogonal by Löwdin's method, and our own script averages over energy, so counts and shares are approximate.", "A shell's centre is the mean energy of the middle 80% of its filled states, over all its element's atoms, and its marks are the means around their 10% and 90% points. Its count includes its share of the bonds, so a formally empty shell has one too.", "In our tests against measurement (in arXiv:1505.05245 and arXiv:2007.11150), r²SCAN put the d states of Zn and Cd 1.6 to 3.2 eV too high.", "Energies are from the Fermi level, and states are counted down to −12 eV, or −17 for Mo 4d and Zn 3d. A shell may have gaps between its marks, so its centre is a mean and needn't be a level. Weight in a distant band can pull a mark far out, and the centre too.", "Densities of states are of both spins, and are converged to about 5%, except beside narrow peaks and in dips. Those at the Fermi level are averaged over about 0.1 eV, so beside a steep edge they take in its tail.", "The rest of the states lies in shells that aren't named, such as most elements' outer s, or in no orbital, as between the atoms. Most metals' empty p shells aren't projected on, so their neighbours' counts and shares take in part of that weight."], "values": {"filled_shells": {"Mo 4d": {"electrons_per_atom": 5.4, "centre_eV": -3.46, "lower_mark_eV": -5.2, "upper_mark_eV": -0.9}, "Ni 3d": {"electrons_per_atom": 8.9, "centre_eV": -2.07, "lower_mark_eV": -4.0, "upper_mark_eV": -0.6}, "Zn 3d": {"electrons_per_atom": 10.0, "centre_eV": -7.32, "lower_mark_eV": -7.4, "upper_mark_eV": -6.6}}, "states_at_the_fermi_level_per_eV_per_atom": 0.74, "mean_states_per_eV_per_atom_in_ranges_from_the_fermi_level": {"−1.5 to 0 eV": 1.64, "−0.3 to 0 eV": 0.64, "0 to 0.3 eV": 0.92, "0 to 1.5 eV": 0.67}, "shares_at_the_fermi_level_percent": {"Ni 3d": 66, "Mo 4d": 20, "the rest": 14}, "states_at_the_fermi_level_per_eV_per_atom_of_its_element": {"Mo 4d": 1.16, "Ni 3d": 0.65, "Zn 3d": 0.019}}, "structure": {"cell": {"a": 4.09, "b": 5.035, "c": 4.377}, "sites": [["Mo", "1a", 0, 0, 0], ["Ni", "1b", 0, 0.5, 0.0113], ["Ni", "1c", 0.5, 0, 0.6549], ["Ni", "2g", 0, 0.2504, 0.4999], ["Ni", "2h", 0.5, 0.2528, 0.1667], ["Zn", "1d", 0.5, 0.5, 0.6683]], "relaxed_in": "r²SCAN", "starting_structure": "a calculated one, made by putting other elements into a structure from the Materials Project or the Crystallography Open Database and relaxing it with the learned potential PET-OMat"}, "ground_state": {"method": "r²SCAN", "program": "our DFT code", "energy_above_hull_meV_per_atom": 55, "magnetic_order": "none"}, "notes_on_the_results": {"notes": ["Within 1.5 eV of the Fermi level the density of states, per eV and atom and averaged over about 0.1 eV, is highest (2.39) at −0.90 eV. Within 1.5 eV of the Fermi level it is lowest (0.53) at +1.40 eV.", "The remaining notes are on the crystal's structure and ground state.", "The crystal lies 55 meV per atom above another structure of this formula, one from OQMD in space group P4/mmm."]}, "run_times": {"this_property": ["Our DFT code, r²SCAN single point with density of states (8 atoms, 504 k-points, 3,120-point k-mesh for the density of states): 49 s on 16 vCPUs (Intel Xeon)."]}}